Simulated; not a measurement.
{"formula": "C20H22N4O6", "space_group": "P-1", "property": "spin–orbit splittings at the band edges", "method": {"name": "r²SCAN with spin–orbit coupling", "program": "dft", "known_error": "In our tests on 11 semiconductors with no atom heavier than tellurium, r²SCAN's split-off energies were typically 5% under the measured ones (in Carrier and Wei, arXiv:cond-mat/0403409), while its gaps are usually too narrow, and its spin splittings have had only one test against measurement (Sakano et al., arXiv:1205.3005)."}, "notes": ["The bands, and so the gap, were made self-consistent with spin–orbit coupling, with no atom moved.", "The crystal has an inversion, which with time reversal keeps every level twofold, so no band's spins are split.", "Coordinates of k are in the reciprocal axes of the conventional cell.", "The remaining notes are on the crystal's structure and ground state.", "In a crystal of molecules, the gap in r²SCAN+rVV10 was typically 35 to 45% narrower than by G₀W₀ in our tests."], "structure": {"cell": {"a": 4.647, "b": 8.587, "c": 12.506, "alpha": 74.78, "beta": 82.86, "gamma": 76.05}, "sites": [["C", "2i", 0.0429, 0.0377, 0.2922], ["C", "2i", 0.0367, 0.6335, 0.0307], ["C", "2i", 0.0557, 0.7898, 0.4361], ["C", "2i", 0.0747, 0.7813, 0.0637], ["C", "2i", 0.0848, 0.0481, 0.6117], ["C", "2i", 0.1853, 0.4733, 0.0818], ["C", "2i", 0.3077, 0.9608, 0.2424], ["C", "2i", 0.3202, 0.712, 0.3885], ["C", "2i", 0.3869, 0.4421, 0.1725], ["C", "2i", 0.4448, 0.7972, 0.292], ["H", "2i", 0.0604, 0.8352, 0.7448], ["H", "2i", 0.092, 0.7557, 0.153], ["H", "2i", 0.1113, 0.115, 0.9604], ["H", "2i", 0.2618, 0.4688, 0.2481], ["H", "2i", 0.2896, -0.0098, 0.5731], ["H", "2i", 0.2799, 0.8181, 0.0242], ["H", "2i", 0.3143, 0.1507, 0.1161], ["H", "2i", 0.3508, 0.2611, 0.7468], ["H", "2i", 0.4246, 0.5857, 0.4259], ["H", "2i", 0.5036, 0.313, 0.1929], ["H", "2i", 0.4515, 0.4791, 0.8507], ["O", "2i", 0.0763, 0.5703, 0.5893], ["O", "2i", 0.3283, 0.2389, 0.4307], ["O", "2i", 0.4355, 0.0365, 0.1479], ["N", "2i", 0.0733, 0.2981, 0.4626], ["N", "2i", 0.1445, 0.3436, 0.0499]], "relaxed_in": "r²SCAN+rVV10", "starting_structure": "a measured one from the Crystallography Open Database"}, "values": {"r²SCAN_gap_without_the_coupling_eV": 2.53, "r²SCAN_gap_with_the_coupling_eV": 2.53, "valence_top_at": "zone-boundary point k = (0.5, 0.5, 0.5)", "conduction_bottom_at": "near k = (0.25, 0.37, −0.08)", "valence_spin_splitting_meV": 0, "valence_spin_splitting_coefficient_α_eV_Å": 0, "conduction_spin_splitting_meV": 0, "conduction_spin_splitting_coefficient_α_eV_Å": 0}, "ground_state": {"method": "r²SCAN+rVV10", "program": "dft", "energy_above_hull_meV_per_atom": 300, "magnetic_order": "none"}, "notes_on_the_results": {"notes": ["Without the coupling, neither edge is a threefold level that lies clear of the other bands, so no split-off energy is given.", "The remaining notes are on the crystal's structure and ground state.", "Its volume ends 9% smaller than in the measured structure from which it began. The calculation leaves out thermal and zero-point expansion."]}, "run_times": {"this_property": ["r²SCAN single point, 2 runs (52 atoms): 5 s (24 k-points) and 15 s (112 k-points) on 16 vCPUs (AMD EPYC).", "r²SCAN single point with band energies, 2 runs (52 atoms, 24 k-points): 11 s (bands at 38 k-points) and 13 s (bands at 126 k-points) on 16 vCPUs (AMD EPYC).", "r²SCAN+SOC single point with band energies (52 atoms, 24 k-points, with a search for the band edges over many further k-points): 19 s on 16 vCPUs (AMD EPYC).", "Together these used 17 vCPU-minutes."]}}